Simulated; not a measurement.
{"formula": "WMo", "space_group": "P-1", "property": "plasma frequency and Fermi velocity", "method": {"name": "r²SCAN", "program": "The DFT code and BoltzTraP2 26.3.1", "known_error": "In our tests on 28 metals, its plasma frequencies missed the measured ones by 13% in the median and were mostly too high, most of all in the magnets Fe and FeSn, at 1.7 and 2.6 times the measured."}, "notes": ["BoltzTraP2 interpolated the bands from 9818 irreducible k-points. The sums over the Fermi surface are at 300 K, without spin–orbit coupling. The plasma frequency is Drude's, unscreened. All electrons are taken to have one mean free path λ, which isn't calculated. Correlations that make electrons heavier are left out."], "structure": {"cell": {"a": 5.243, "b": 5.474, "c": 9.34, "alpha": 72.99, "beta": 87.11, "gamma": 80}, "sites": [["W", "2i", 0.1249, 0.0004, 0.1251], ["W", "2i", 0.1254, 0.2507, 0.625], ["W", "2i", 0.1247, 0.7502, 0.6255], ["W", "2i", 0.3749, 0.501, 0.3745], ["Mo", "2i", 0.1252, 0.501, 0.1246], ["Mo", "2i", 0.3746, 0.0002, 0.375], ["Mo", "2i", 0.3747, 0.25, 0.8754], ["Mo", "2i", 0.3749, 0.7506, 0.875]], "relaxed_in": "r²SCAN", "starting_structure": "a calculated one from the Alexandria database"}, "values": {"plasma_frequency_eV": 7.2, "rms_fermi_velocity_1e5_m_per_s": 8.27, "resistivity_times_mean_free_path_1e-16_ohm_m2": 8.28, "lowest_plasma_frequency_eV": 7.07, "highest_plasma_frequency_eV": 7.31, "resistivity_times_mean_free_path_along_best_axis_1e-16_ohm_m2": 7.99, "resistivity_times_mean_free_path_along_worst_axis_1e-16_ohm_m2": 8.61}, "ground_state": {"method": "r²SCAN", "program": "dft", "energy_above_hull_meV_per_atom": 9, "magnetic_order": "none"}, "notes_on_the_results": {"notes": ["The plasma frequency is 7.31 eV at 8° from [110], 7.22 at 8° from [1−10] and 7.07 at 7° from the normal to the ab plane, with a root mean square of 7.20. On their own k-mesh, these sums have 0.46 states per eV and atom at the Fermi level.", "The resistivity times λ is 7.99 × 10⁻¹⁶ Ω m² along [110], 8.26 at 4° from [1−10] and 8.61 at 3° from the normal to the ab plane, with a harmonic mean of 8.28.", "The remaining notes are on the crystal's structure and ground state.", "The crystal lies 9 meV per atom above another structure of this formula, one from OQMD in space group Pm-3m."]}, "run_times": {"this_property": ["r²SCAN single point with band energies, 26 runs (16 atoms, 216 k-points): from 28 s (bands at 170 k-points) to 56 s (bands at 755 k-points) on 16 vCPUs (AMD EPYC), summing to 21 min.", "BoltzTraP2, band interpolation and Boltzmann transport, 3 runs (16 atoms, 13 bands): from 9 s (170 irreducible k-points) to 19 s (1,298 irreducible k-points) on 4 vCPUs (AMD EPYC), summing to 41 s.", "BoltzTraP2, band interpolation and Boltzmann transport, 2 runs (16 atoms, 13 bands): 46 s (3,421 irreducible k-points) and 4.2 min (9,818 irreducible k-points) on 32 vCPUs (AMD EPYC).", "Together these used 8.2 vCPU-hours."]}}